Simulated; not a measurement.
{"formula": "SnTe5", "space_group": "P2/m", "property": "band gap", "method": {"name": "HSE06, without phonons or spin–orbit coupling, but for the values that name the coupling", "program": "dft", "known_error": "In our tests HSE06 closed several narrow gaps, of up to 0.3 eV, and an optical one of 0.75 eV. A zero can also be false where the real crystal has a lower symmetry."}, "notes": ["The calculation keeps the crystal's symmetry, so it could miss a gap that needs orbitals or charges to order, or atoms to pair."], "values": {"band_gap_eV": 0.0, "band_gap_with_spin_orbit_eV": 0.0}, "structure": {"cell": {"a": 5.629, "b": 4.244, "c": 8.106, "beta": 94.69}, "sites": [["Sn", "1a", 0, 0, 0], ["Te", "1f", 0, 0.5, 0.5], ["Te", "2m", 0.2882, 0, 0.3359], ["Te", "2n", 0.3327, 0.5, 0.8623]], "relaxed_in": "r²SCAN+rVV10", "starting_structure": "a calculated one from the Alexandria database"}, "ground_state": {"method": "r²SCAN+rVV10", "program": "dft", "energy_above_hull_meV_per_atom": 42, "band_gap_eV": 0.0, "band_gap_with_spin_orbit_eV": 0.0, "magnetic_order": "none"}, "notes_on_the_results": {"notes": ["When HSE06 is made self-consistent with spin–orbit coupling, there is still no gap."]}, "run_times": {"this_property": ["HSE06 single point with band energies (6 atoms, 80 k-points, bands at 7 k-points): 1.9 min on 16 vCPUs (AMD EPYC).", "r²SCAN+SOC single point with band energies (6 atoms, 150 k-points, with a search for the band edges over many further k-points): 13 s on 16 vCPUs (AMD EPYC).", "HSE06+SOC single point with band energies (6 atoms, 80 k-points, bands at 2 k-points): 24 min on 16 vCPUs (AMD EPYC).", "r²SCAN single point, 2 runs (6 atoms): 6 s (48 k-points) and 16 s (432 k-points) on 4 vCPUs (AMD EPYC).", "r²SCAN single point with band energies (6 atoms, 240 k-points, bands at 324 k-points): 10 s on 16 vCPUs (AMD EPYC).", "Together these used 7.1 vCPU-hours."]}}